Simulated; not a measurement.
{"formula": "Na3BO3", "space_group": "P2_1/c", "property": "Bader charges", "method": {"name": "r²SCAN, with Bader's analysis of the density", "program": "our DFT code", "known_error": "In our tests on over 100 crystals, our DFT code's and VASP's mean charges of an element differed by 0.01 e in the median, and by about 0.3 e at most, in perchlorates, where our DFT code's match a calculation with all the electrons."}, "notes": ["A Bader charge is not an oxidation state: in a salt it's usually smaller, and in an alloy it also counts how the atoms share the space.", "Our own script averages the atoms' charges, and gives any maximum of the density on a bond between two like atoms of a non-metal or metalloid to those atoms.", "The remaining notes are on the crystal's structure and ground state.", "The gap in r²SCAN is typically 20 to 30% too narrow, by our tests."], "structure": {"cell": {"a": 5.661, "b": 7.408, "c": 9.535, "beta": 123.45}, "sites": [["Na", "4e", 0.0471, 0.1503, 0.4292], ["Na", "4e", 0.2073, 0.5266, 0.4543], ["Na", "4e", 0.4019, 0.2197, 0.2763], ["B", "4e", 0.2795, 0.6608, 0.8461], ["O", "4e", 0.0589, 0.6484, 0.8702], ["O", "4e", 0.2521, 0.5828, 0.7058], ["O", "4e", 0.4853, 0.2331, 0.0473]], "relaxed_in": "r²SCAN", "starting_structure": "a measured one from the Crystallography Open Database"}, "values": {"mean_charges_e": {"Na": 0.87, "B": 2.37, "O": -1.66}, "mean_basin_volumes_Å3": {"Na": 8.5, "B": 1.7, "O": 18.7}}, "ground_state": {"method": "r²SCAN", "program": "our DFT code", "energy_above_hull_meV_per_atom": 0, "magnetic_order": "none"}, "run_times": {"this_property": ["Our DFT code, r²SCAN single point with Bader charges (28 atoms, 120 k-points): 15 s on 16 vCPUs (AMD EPYC)."]}}